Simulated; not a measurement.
{"formula": "Bi2TeSe2", "space_group": "R3m", "property": "spin–orbit splittings at the band edges", "method": {"name": "r²SCAN with spin–orbit coupling", "program": "dft", "known_error": "In our tests on 11 semiconductors with no atom heavier than tellurium, r²SCAN's split-off energies were typically 5% under the measured ones (in Carrier and Wei, arXiv:cond-mat/0403409), while its gaps are usually too narrow, and its spin splittings have had only one test against measurement (Sakano et al., arXiv:1205.3005)."}, "notes": ["The bands, and so the gap, were made self-consistent with spin–orbit coupling, with no atom moved.", "Coordinates of k are in the reciprocal axes of the conventional cell.", "The remaining notes are on the crystal's structure and ground state.", "The ground state's two gaps alone don't show whether spin–orbit coupling has inverted the bands.", "Without spin–orbit coupling, the gap in r²SCAN+rVV10 of a compound of Pb, Bi or Po can be far wider than the real one, as it is in PbTe and Bi₂Te₃.", "With spin–orbit coupling a gap in r²SCAN+rVV10 is usually too narrow, unless the bands are inverted, so it needn't be nearer the real one than the gap without."], "caution": "Some of these results are doubtful; see the notes after them.", "structure": {"cell": {"a": 4.223, "c": 30.065}, "sites": [["Bi", "3a", 0, 0, 0], ["Bi", "3a", 0, 0, 0.2074], ["Te", "3a", 0, 0, 0.3927], ["Se", "3a", 0, 0, 0.6028], ["Se", "3a", 0, 0, 0.8235]], "relaxed_in": "r²SCAN+rVV10", "starting_structure": "a calculated one from the Materials Project"}, "values": {"r²SCAN_gap_without_the_coupling_eV": 0.65, "r²SCAN_gap_with_the_coupling_eV": 0.07, "valence_top_at": "near k = (0, 0.02, 0.03)", "conduction_bottom_at": "near k = (0, 0.02, 0.01)", "valence_spin_splitting_meV": 120, "valence_spin_splitting_coefficient_α_eV_Å": 1.8, "conduction_spin_splitting_meV": 180, "conduction_spin_splitting_coefficient_α_eV_Å": 2.9}, "measured": ["Measured on Bi2TeSe2 (alloy, R-3m): band gap 0.25 eV (ARPES at 10-80 K)."], "ground_state": {"method": "r²SCAN+rVV10", "program": "dft", "energy_above_hull_meV_per_atom": 1, "magnetic_order": "none"}, "notes_on_the_results": {"notes": ["In so narrow a gap the coupling may have inverted the bands, which this calculation doesn't check.", "Without the coupling, the conduction edge at Γ has three levels within 878 meV. With it, the second pair of levels there lies 1.16 eV higher than the first, and the third 1.46 eV higher. The closest fit to one threefold level has a split-off energy of 1.01 eV. That doesn't count as a value, since levels so far apart may be unrelated, and fit by chance.", "Without the coupling, the valence edge isn't a threefold level that lies clear of the other bands, so it gets no split-off energy.", "Spins at the valence edge: the band's two branches lie 116 meV apart. The edge lies 0.039 Å⁻¹ from Γ, where time reversal makes them meet, and 71 meV higher than the band there. Near Γ they part by 2αk, with a linear coefficient α of 1.83 eV Å across [0 0 1] and next to nothing along it. The spins circle round the point at right angles to k, in Rashba's pattern. Their component along any one axis makes up at most 50% of their squared length, with each direction of k weighted by its splitting squared.", "Spins at the conduction edge: the band's two branches lie 180 meV apart. The edge lies 0.034 Å⁻¹ from Γ, where time reversal makes them meet, and 67 meV lower than the band there. Near Γ they part by 2αk, with a linear coefficient α of 2.86 eV Å across [0 0 1] and next to nothing along it. The spins circle round the point at right angles to k, in Rashba's pattern. Their component along any one axis makes up at most 50% of their squared length, with each direction of k weighted by its splitting squared.", "The remaining notes are on the crystal's structure and ground state.", "Learned potentials relaxed some other structures of this formula and put them higher, and DFT didn't calculate them, so one may still be lower."]}, "run_times": {"this_property": ["r²SCAN single point, 2 runs (5 atoms): 5 s (100 k-points) and 11 s (338 k-points) on 4 vCPUs (AMD EPYC).", "r²SCAN single point with band energies, 2 runs (5 atoms, 169 k-points): 6 s (bands at 3 k-points) and 15 s (bands at 88 k-points) on 4 vCPUs (AMD EPYC).", "r²SCAN+SOC single point with band energies (5 atoms, 100 k-points, with a search for the band edges): 59 s on 16 vCPUs (AMD EPYC).", "Together these used 18 vCPU-minutes."]}}